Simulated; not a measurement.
{"formula": "Pd2Al3", "space_group": "P-3m1", "property": "vacancy", "of": {"defect": "Al vacancy", "site": ["Al", "1a", 0, 0, 0], "charge": 0}, "method": {"name": "r²SCAN supercell, relaxed in a fixed cell", "program": "dft", "known_error": "In 25 pure metals the vacancy's energy was 0.3 eV from the measured one on average and up to 1.1 eV off; no alloy or metallic compound was checked, and of magnetic compounds only two oxides, whose O vacancies were 0.3 and 0.9 eV too high."}, "notes": ["It is in a supercell of 60 atoms that repeats every 9.9 Å.", "In the compound the chemical potential of Al is at most its element's, and wherever it is lower, the vacancy costs less by as much.", "An element's sites are numbered in the order in which the structure lists them."], "structure": {"cell": {"a": 4.223, "c": 5.149}, "sites": [["Pd", "2d", "1/3", "2/3", 0.1568], ["Al", "1a", 0, 0, 0], ["Al", "2d", "1/3", "2/3", 0.6459]], "relaxed_in": "r²SCAN", "starting_structure": "a calculated one from the Materials Project"}, "values": {"formation_energy_with_its_atom_put_in_its_element_eV": 2.23, "the_same_with_no_atom_moved_eV": 2.29, "element_as": "fcc Al (space group Fm-3m)", "change_of_net_moment_muB": 0.0}, "ground_state": {"method": "r²SCAN", "program": "dft", "energy_above_hull_meV_per_atom": 0, "magnetic_order": "none"}, "notes_on_the_results": {"notes": ["Of the sites that DFT relaxed, the cheapest is Al1.", "Relaxing moves the nearest atoms: 6 Pd by 0.01 Å inwards on average; 6 Al by 0.04 Å inwards on average.", "A learned potential (PET-OMat) gave DFT its first guesses, and found no other low minimum by pushing the atoms around this vacancy. Also relaxed: Al2 from its first guess, 0.36 eV higher (its largest move is Al's 0.09 Å); Al2 from a pushed guess, 0.73 eV higher (its largest move is Pd's 2.20 Å and its tightest new contact is Pd–Pd at 2.85 Å)."]}, "run_times": {"this_property": ["The learned potential PET-OMat, relaxations of a supercell with a vacancy (59 atoms, 2 defect positions): 43 s on 16 vCPUs (AMD EPYC).", "r²SCAN relaxation in a fixed cell, 4 runs (3×3×3 k-mesh, 3 steps): from 31 s (59 atoms) to 77 s (60 atoms) on 16 vCPUs, summing to 3.8 min.", "r²SCAN single point, 9 runs (59 atoms): from 11 s (3×3×3 k-mesh) to 64 s (3×3×3 k-mesh, spin-polarised) on 16 vCPUs (AMD EPYC), summing to 6.6 min.", "r²SCAN single point, 2 runs (5 atoms): 2 s (324 k-points) and 18 s (1,920 k-points) on 4 vCPUs (AMD EPYC).", "Together these used 3.0 vCPU-hours.", "Its runs, timed or not, include those on the perfect crystal, but not any shared ones behind its element's energy."]}}